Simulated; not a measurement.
{"formula": "FeCo2Ga4", "space_group": "I4/mmm", "property": "magnetocrystalline anisotropy and orbital moments", "method": {"name": "r²SCAN with spin–orbit coupling, in the projected form, by second variation, summed by tetrahedra, without the spins' canting", "program": "dft", "known_error": "On 20 ferromagnetic metals in our tests, given their measured structures and orders, it had the measured easy direction for 16 and the anisotropy constant within a factor of two for 10, but another order can reverse its sign. r²SCAN has no unique form for spins that can tilt. On 60 random magnets with small cells, in the DFT code but with smearing, older PAW data and coarser k-meshes, the spin–orbit part in its multicollinear form, which we trust less, differed from the projected form's by a median of 21%, and had the other sign for 6."}, "notes": ["In the calculated order, spins are opposed in all of the Co–Fe pairs at 2.84 Å and in none of the Co–Co pairs at 2.88 Å. The real crystal's pattern can be another.", "The anisotropy is for 0 K, and includes the dipolar energy. We haven't tested the orbital moments against measurements.", "The remaining notes are on the crystal's structure and ground state.", "r²SCAN puts the magnetic metals Cr, Fe and Co too low in energy beside many of their compounds, so one that has been made can seem unstable, most of all where that element is among its competing phases.", "r²SCAN can give a metal moments that are too large, or that the real one lacks, and can choose the wrong order."], "structure": {"cell": {"a": 5.677, "c": 5.766}, "sites": [["Fe", "2a", 0, 0, 0], ["Co", "4c", 0, 0.5, 0], ["Ga", "8f", 0.25, 0.25, 0.25]], "relaxed_in": "r²SCAN", "starting_structure": "a calculated one from the Alexandria database"}, "values": {"anisotropy_constant_MJ_per_m3": 0.76, "anisotropy_energy_meV_per_magnetic_atom": 0.15, "easy_axis": "c", "direction_is_clear_of_the_k_point_error": true, "orbital_moments_μB": {"spins along c": {"Fe": 0.039, "Co": 0.055}, "spins along a": {"Fe": 0.049, "Co": 0.051}}}, "ground_state": {"method": "r²SCAN", "program": "dft", "energy_above_hull_meV_per_atom": 78, "magnetic_order": "ferrimagnetic"}, "notes_on_the_results": {"notes": ["Spin–orbit coupling is added to the collinear state by second variation. In r²SCAN the spin moments within atomic spheres are Fe −1.98, Co 1.10 μB. The magnetic atoms are taken to be those of Fe and Co.", "The easy axis is c. Spins at right angles to it, along a, cost 0.147 meV per magnetic atom more, so K = 0.76 MJ/m³, to within about 0.01 from the k-points and how they are summed.", "In meV per magnetic atom, the energy along a less that along c is made of +0.142 from spin–orbit coupling in second variation with smearing, −0.003 from removing the smearing and +0.008 from the dipolar fields between the atoms (without a sample's shape). Half the change in each element's spin–orbit energy is Fe −0.012, Co +0.138, Ga +0.014. That splits what two elements cause together equally between them, and would add up to the first part if second order were exact.", "Orbital moments are means over a site's atoms, projected on orthogonalised (Löwdin) atomic orbitals, in second variation, and positive where parallel to the atom's spin.", "The dipolar part is summed over the spin density of the run without spin–orbit coupling. It leaves out each atom's field on itself, taking an atom to be all the points that lie nearest to it. With touching spheres as the atoms, it would be +0.006 meV per magnetic atom, in place of +0.008.", "In its projected form, r²SCAN sees the spin density only along the direction that is being tested, so a tilt of the spins away from that direction has no exchange field. Symmetry lets the spins cant when they lie along some of these directions. The projected form leaves out the energy of that canting, which can exceed the whole anisotropy, and reverse its sign.", "The finest k-mesh has 4,096 points. The directions' energies are summed on it by tetrahedra, which have no smearing but converge more slowly with the k-mesh. The density, the spin and orbital moments and the elements' shares have a Gaussian smearing of 0.1 eV. The PAW data and the cutoff, of 561 eV, are the defaults of the DFT code."]}, "run_times": {"this_property": ["r²SCAN single point (7 atoms, 8×8×8 k-mesh, spin-polarised): 38 s on 4 vCPUs (Intel Xeon).", "NumPy and SciPy, dipolar sum over the spin density: 6 s on 4 vCPUs (Intel Xeon).", "r²SCAN single point with force-theorem magnetic anisotropy, continued from the converged state (7 atoms, 8×8×8 k-mesh, 16×16×16 k-mesh for the non-self-consistent bands, spin-polarised): 4.1 min on 4 vCPUs (Intel Xeon).", "Together these used 19 vCPU-minutes."]}}